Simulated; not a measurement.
{"material": "amorphous Sn₅₈Zn₂₃In₁₉ oxide", "nominal_atomic_percent": {"In": 7.1, "O": 62.62, "Sn": 21.68, "Zn": 8.6}, "how_its_cells_were_made": "The learned potential PET-MAD-S 1.6 cooled 6 melts of about 100 atoms (starting temperature 3500 to 3800 K) at 76 to 690 K/ps, with its pressure corrected to DFT's, to 45% of their starting temperature, and then to 300 K in a few ps. VASP, in r²SCAN+rVV10 without spin, then relaxed each glass's atoms and volume at 0 K. Springs kept the hot anions from pairing. So fast a quench leaves more disorder than a real glass has, and the composition may really crystallise or unmix.", "cell": "Number 4 of 6. One cell's values scatter about the glass's.", "atoms_in_the_cell": {"In": 6, "O": 62, "Sn": 22, "Zn": 9}, "structure": {"method": "A learned potential's quench, last relaxed in r²SCAN+rVV10 by our DFT code.", "cubic_cell_side_angstrom": 10.763, "positions_angstrom": {"In": [[1.39, 5.25, 4.84], [6.18, 0.29, 7.75], [0.96, 2.57, 6.81], [8.34, 8.59, 7.54], [1.8, 7.54, 7.93], [6.16, 7.21, 1.88]], "O": [[7.15, 1.82, 6.57], [10.47, 4.88, 10.13], [7.38, 7.08, 0.07], [10.1, 1.42, 6.5], [9.55, 9.63, 6.27], [0.4, 6.84, 6.47], [4.4, 0.83, 6.72], [5.76, 1.19, 4.23], [3.03, 6.13, 5.88], [6.86, 8.75, 3.23], [1.86, 5.9, 1.09], [8.77, 7.2, 5.72], [3.3, 8.93, 7.36], [0.19, 0.36, 9.93], [5.9, 10.29, 9.77], [5.55, 6.89, 5.21], [2.36, 3.96, 3.36], [9.01, 3.79, 7.98], [7.18, 5.79, 3.25], [1.61, 8.64, 1.67], [2.73, 3.44, 6.25], [4.17, 6.69, 2.67], [3.85, 1.37, 2.06], [8.91, 2.08, 10.76], [8.29, 10.54, 8.57], [7.32, 5.26, 6.67], [5.11, 3.78, 1.33], [4.07, 9.21, 4.91], [1.26, 9.66, 5.04], [4.0, 1.58, 9.86], [8.33, 3.69, 4.84], [1.84, 2.83, 0.55], [8.74, 10.54, 1.14], [6.45, 9.55, 6.24], [8.97, 6.71, 8.45], [2.36, 7.89, 9.97], [6.46, 8.04, 8.23], [1.56, 7.18, 3.85], [7.76, 2.91, 2.31], [9.37, 5.84, 1.55], [10.31, 7.92, 0.43], [5.15, 3.68, 6.88], [1.75, 0.67, 7.6], [3.62, 4.22, 9.44], [1.03, 2.96, 8.9], [6.19, 1.12, 0.99], [0.03, 4.26, 6.05], [1.8, 5.52, 8.39], [10.3, 5.75, 3.82], [10.1, 8.59, 3.27], [2.57, 10.47, 10.69], [4.64, 8.99, 1.33], [2.68, 1.33, 4.65], [0.67, 0.74, 2.26], [0.28, 8.86, 8.54], [6.44, 4.62, 9.4], [5.09, 3.72, 4.04], [10.41, 3.14, 2.65], [6.56, 2.11, 9.13], [4.52, 6.51, 8.02], [4.82, 6.49, 0.25], [8.82, 0.65, 3.68]], "Sn": [[9.25, 6.43, 10.41], [10.55, 8.25, 5.22], [0.89, 9.26, 10.43], [9.47, 1.57, 1.91], [8.64, 1.78, 5.28], [5.04, 8.08, 6.7], [3.23, 7.53, 0.97], [5.98, 6.57, 9.43], [5.82, 2.33, 2.57], [5.15, 3.19, 10.2], [7.05, 3.55, 7.69], [4.33, 2.36, 5.41], [2.01, 2.2, 2.54], [1.7, 4.61, 10.22], [8.88, 4.52, 3.04], [4.5, 0.03, 0.47], [1.95, 1.36, 9.71], [7.66, 0.52, 10.35], [0.27, 6.94, 2.25], [9.39, 5.49, 6.8], [3.52, 4.89, 7.43], [2.8, 10.47, 6.05]], "Zn": [[9.86, 3.12, 9.53], [5.76, 10.02, 4.35], [6.3, 4.99, 4.99], [1.13, 9.86, 3.12], [7.33, 7.37, 4.54], [10.43, 10.66, 7.82], [3.94, 4.78, 2.62], [3.48, 7.41, 4.35], [8.5, 9.61, 2.81]]}}, "density": {"method": "The volume that VASP's r²SCAN+rVV10 gave after the learned potential's quench.", "known_error": "It was 4% from the measured density (root mean square) in 45 oxide glasses and dense films.", "g_per_cm3": 6.5}, "thermal_conductivity": {"method": "Calculated by the harmonic theory of Allen and Feldman, in r²SCAN+rVV10 without spin, by our plane-wave PAW DFT code. That relaxed the cell's atoms again at its volume, to 0.003 eV/Å, and found its force constants by perturbation theory, at 500 eV and Γ. They were interpolated to 4×4×4 wavevectors, with the long-ranged forces of the Born charges. A mode's diffusivity sums its couplings to the others by the heat flux, and we gave that sum's delta function a Gaussian's standard deviation of 1.1 meV, which is four spacings of the lower half of the modes. The modes have Bose–Einstein statistics, and the structure is frozen at every temperature. Anharmonicity, the long free paths of sound waves, any electrons' heat and a film's interfaces are left out.", "known_error": "It usually reads low, and it failed its check on films. For about 55 bulk oxide glasses at room temperature, it gave a median 0.8 of the measured value, and 0.65 to 1.1 for eight in ten. About a quarter of those were measured as diffusivities, which we multiplied by our own heat capacities. For 19 oxide and nitride films the median was 0.8 too, but that range was 0.5 to 1.6, and it predicted the changes between one laboratory's films no better than assuming none. In–Zn and In–Ga–Zn oxides read 0.45 to 0.75, and no oxide of Hf or Zr could be checked. Other temperatures are nearly unchecked, and the cold values can be much lower still, as Si₃N₄'s was at 100 K.", "at_300_k_w_per_m_k": 0.805, "along_x_y_and_z_at_300_k_w_per_m_k": [0.761, 0.846, 0.807], "by_temperature_w_per_m_k": {"100 K": 0.446, "150 K": 0.59, "200 K": 0.689, "250 K": 0.757, "300 K": 0.805, "400 K": 0.863, "500 K": 0.894, "600 K": 0.913}}, "dielectric_response": {"method": "Perturbation theory in r²SCAN+rVV10 by our DFT code, on a shifted 2×2×2 mesh, with the ions' part from the harmonic modes at Γ. One soft mode can dominate that part in a cell.", "known_error": "These weren't themselves checked against measurements. In 356 oxide cells both constants were a median 2% above those of a method in VASP, whose static constant erred by about 25% against measured oxides. That one was 1.6 to 1.8 times too high for five of nine films with much La or Zr, and only 0.4 to 0.6 of the four highest measured constants, those of Nb₂O₅, SrTa₂O₆, LaLuO₃ and a bismuth borate.", "electronic_dielectric_constant": 4.33, "static_dielectric_constant": 14.8, "mean_born_charges_e": {"In": 3.39, "O": -2.09, "Sn": 4.04, "Zn": 2.24}}, "notes_on_the_results": {"remarks": ["2 of the 6 melts showed Bragg peaks at first, and ended amorphous only when cooled again, faster."]}, "run_times": ["r²SCAN+rVV10 relaxation, perturbation theory with a field and Allen–Feldman sums in our DFT code (99 atoms): 711 s on 16 vCPUs (AMD EPYC)."]}